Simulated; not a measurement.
{"formula": "Eu2H2IBr", "space_group": "P4mm", "property": "magnetic ground state among collinear orders", "method": {"name": "r²SCAN+rVV10", "program": "dft", "known_error": "On compounds whose moments are Eu's in our tests, it told rightly whether a magnet has a net moment or is an antiferromagnet in 40 of 65, gave a net moment to 25 of the 51 antiferromagnets, and gave moments to all 6 that have no magnetic order. Its competing phases and elements may have used any of our builds. Put on one zero, their energies agreed within 0.13 meV per atom in nine of ten, but about one magnetic run in fifty ended in another state."}, "notes": ["The moments are spins alone, and a site's is that within a sphere whose radius is about 0.4 of its atom's shortest bond.", "A label such as Eu1 counts that element's sites, in the structure's order.", "The values with spin–orbit coupling rest on a further run, with no atom moved and the spins started along c. All the others leave it out.", "r²SCAN can make the volume of a compound of divalent Eu 5% too small.", "r²SCAN puts europium's filled 4f states too high, so the real gap may be much wider than r²SCAN's.", "With spin–orbit coupling a gap in r²SCAN+rVV10 is usually too narrow, so it needn't be nearer the real one than the gap without."], "caution": "Some of these results are doubtful; see the notes after them.", "values": {"magnetic_order": "ferromagnetic", "kind_of_order_is_decided_in_this_method": true, "net_moment_μB_per_formula_unit": 14.0, "magnetisation_T": 1.22, "site_moments_μB": {"Eu1": 6.74, "Eu2": 6.68}, "with_spin_orbit": {"sizes_of_spin_moments_μB": {"Eu": 6.68}, "net_spin_moment_μB_per_formula_unit": 13.96}, "without_it_on_the_same_k_points": {"sizes_of_spin_moments_μB": {"Eu": 6.71}, "net_spin_moment_μB_per_formula_unit": 14.0}, "list_of_orders": [{"order": "parallel spins", "energy_meV_per_magnetic_atom": 0}, {"order": "spins opposed in none of the Eu1–Eu2 pairs at 3.90 Å, none of the Eu1–Eu1 pairs at 4.16 Å, none at 5.89 Å and all of the Eu1–Eu2 pairs at 5.94 Å", "energy_meV_per_magnetic_atom": 2.3}, {"order": "spins opposed in 1/4 of the Eu1–Eu2 pairs at 3.90 Å, half of the Eu1–Eu1 pairs at 4.16 Å, half at 5.89 Å and 1/4 of the Eu1–Eu2 pairs at 5.94 Å", "energy_meV_per_magnetic_atom": 3.7}, {"order": "spins opposed in half of the Eu1–Eu2 pairs at 3.90 Å, half of the Eu1–Eu1 pairs at 4.16 Å, all at 5.89 Å and half of the Eu1–Eu2 pairs at 5.94 Å", "energy_meV_per_magnetic_atom": 6.5}]}, "structure": {"cell": {"a": 4.161, "c": 7.729}, "sites": [["Eu", "1a", 0, 0, 0], ["Eu", "1b", 0.5, 0.5, 0.332], ["H", "2c", 0.5, 0, 0.1758], ["I", "1a", 0, 0, 0.536], ["Br", "1b", 0.5, 0.5, 0.8643]], "relaxed_in": "r²SCAN+rVV10", "starting_structure": "a calculated one, made by putting other elements into a structure from the Materials Project or the Crystallography Open Database and relaxing it with the learned potential PET-OMat"}, "ground_state": {"method": "r²SCAN+rVV10", "program": "dft", "energy_above_hull_meV_per_atom": 5}, "notes_on_the_results": {"notes": ["By their coarse meshes of k-points, the list's energies can be several meV off.", "The crystal's strongest bonds, judged by their lengths, formed layers before its relaxation, and now form a three-dimensional network.", "The pairs that I or Br bridges at over 140° are Eu–Br–Eu at 5.89 Å (141°) and 7.73 Å (180°); and Eu–I–Eu at 7.73 Å (180°).", "This is the lowest state found from 14 collinear starts. The list's distances and energies, per Eu, are from rougher runs with fewer k-points, on the structure relaxed from parallel spins. With the full k-points, and relaxed only where that promised a gain, the best other state lies 2.2 meV per Eu higher. The list leaves out further states, from +5.5 up."]}}